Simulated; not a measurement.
{"formula": "TiRhPtGa", "space_group": "I-4m2", "property": "optical response and colour of a metal", "method": {"name": "r²SCAN", "program": "dft", "known_error": "In our tests on 21 metals, its reflectance near 633 nm missed the measured one by 4 percentage points in the median, but by 19 to 28 in copper, TiN and AuAl₂, and in an earlier test by 38 in VN."}, "notes": ["The spectrum is that of independent particles, without local fields or spin–orbit coupling. The free electrons' damping isn't calculated, but taken as 0.1 eV. The transitions between bands are smeared by 0.1 eV, and their lifetimes, which would smooth peaks and dips, are left out.", "A reflectance is a flat surface's at normal incidence, and the colour is that of its mirror reflection in daylight. They and ε are means over polarisations. The film is free-standing and has that mean ε, and the sunlight is AM1.5G. The sphere is far smaller than the wavelength, and a value for a range is a mean over photon energy. The dip is the lowest clear local minimum from 390 to 750 nm, and its place is only rough.", "The lowest plasmon is taken as the first energy at which ε₁ rises through zero with an ε₂ under 2, or under 5 if that zero is sharp. The strongest peak of energy loss can lie far higher. Over 8 eV ε₁ often grazes zero, so the plasmon can be many eV wide, and another zero could have counted. Its energy hasn't been tested against measurement."], "structure": {"cell": {"a": 3.976, "c": 7.317}, "sites": [["Ti", "2a", 0, 0, 0], ["Rh", "2c", 0, 0.5, 0.25], ["Pt", "2d", 0, 0.5, 0.75], ["Ga", "2b", 0, 0, 0.5]], "relaxed_in": "r²SCAN", "starting_structure": "a calculated one from the Alexandria database"}, "values": {"unscreened_plasma_energy_of_free_electrons_eV": 2.66, "least_unscreened_plasma_energy_over_polarisations_eV": 1.86, "polarisation_of_plasmon_and_onset": "along c", "lowest_plasmon_eV": 13.85, "interband_onset_eV": null, "reflectance_percent": {"450 nm": 53, "550 nm": 54, "633 nm": 52, "650 nm": 51}, "permittivity_at_633_nm": {"ε1": 18, "ε2": 23}, "dip_in_reflectance": {"wavelength_nm": 720, "reflectance_percent": 48}, "interband_ε2": {"0.5 eV": 44, "0.75 eV": 35, "1 eV": 29, "1.25 eV": 25, "1.5 eV": 21, "2 eV": 24, "3 eV": 24, "5 eV": 8.6}, "colour_CIELAB": {"L*": 78, "a*": -1, "b*": 0, "C*": 1}, "sunlight_absorbed_by_an_opaque_piece_percent": 46, "daylight_through_a_10_nm_film_percent": 15, "width_of_hyperbolic_range_eV": 0.0, "absorption_of_a_small_sphere_in_water_um2_per_um3": {"400 to 700 nm": 8.0, "700 to 1350 nm": 4.0}, "mean_interband_ε2_from_800_to_2500_nm": 30}, "ground_state": {"method": "r²SCAN", "program": "dft", "energy_above_hull_meV_per_atom": 0, "magnetic_order": "none"}, "notes_on_the_results": {"notes": ["The free electrons' plasma energy is 2.66 eV (1.9 across c and 3.8 along c). The plasmon is given for light polarised along c, where the crystal conducts best. That polarisation's ε₁ first rises through zero at 0.91 eV, but with an ε₂ of 34 that is too damped to count as a plasmon. The lowest zero that is sharp, or has little loss, is the plasmon at 13.85 eV.", "Up to 8 eV, the mean ε₂ of the transitions between bands has a local peak of 28 at 2.2 eV. For light polarised along c, the ε₂ of the transitions between bands is already over 1 at 0.3 eV, the lowest energy that is looked at, so no onset is given. A clear window, in which it stays under 1 just above the plasmon, is looked for only where the plasmon lies under 5 eV.", "Between 0.5 and 5 eV, a small sphere of it in water absorbs with its most prominent peak at 1.64 eV, where its cross-section for each volume is 5.4 μm² per μm³ and ε is 4.8 + 17i for the polarisation that absorbs most. By 5 eV that cross-section has risen further, to 62. The sphere's plasmon needs ε₁ near −3.5 and a small ε₂.", "From 0.3 eV, the lowest energy that is looked at, to 0.90 eV, ε₁ is negative for one polarisation and positive for another, and that is the widest of several such stretches. But to count as hyperbolic it has to be larger in size than ε₂ in both, and no such range is 0.05 eV wide. Within that stretch it comes nearest at 0.31 eV, where ε is 22 + 38i across c and −66 + 119i along c."]}, "run_times": {"this_property": ["r²SCAN single point with independent-particle optics (4 atoms, 1,024 k-points, 34 empty bands, k·p interpolation between the k-points): 4.9 min on 4 vCPUs (AMD EPYC)."]}}